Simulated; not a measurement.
{"formula": "La2AlGe2", "space_group": "C2/m", "property": "orbital make-up of the electronic states", "method": {"name": "r²SCAN, with Löwdin's projections of the states", "program": "our DFT code", "known_error": "In our tests on 61 crystals, our DFT code and VASP agreed within 0.05 eV on a centre and 1 point on a share nine times in ten, but another choice of orbitals often changes a share by 10 to 60% of itself, and typically moves a centre by 0.1 eV, or by 0.3 for an early metal's d and 0.7 for a metal's p."}, "notes": ["Our DFT code projects the states on free atoms' orbitals, made orthogonal by Löwdin's method, and our own script averages over energy, so counts and shares are approximate.", "A shell's centre is the mean energy of the middle 80% of its filled states, over all its element's atoms, and its marks are the means around their 10% and 90% points. Its count includes its share of the bonds, so a formally empty shell has one too.", "Energies are from the Fermi level, and states are counted down to −12 eV, or −17 for La 5d, Al 3p, Ge 4s and Ge 4p. A shell may have gaps between its marks, so its centre is a mean and needn't be a level. Weight in a distant band can pull a mark far out, and the centre too.", "Densities of states are of both spins, and are converged to about 5%, except beside narrow peaks and in dips. Those at the Fermi level are averaged over about 0.1 eV, so beside a steep edge they take in its tail.", "The rest of the states lies in shells that aren't named, such as most elements' outer s, or in no orbital, as between the atoms. Most metals' empty p shells aren't projected on, so their neighbours' counts and shares take in part of that weight.", "The d shell of La is wide enough to take in part of the neighbours' states, so its weight in the filled states and at the Fermi level can be too high.", "The f shell of La is empty in the free atom, so its count is mixed in from other states, and its weight in the filled states and at the Fermi level depends much on the projection."], "structure": {"cell": {"a": 11.515, "b": 4.313, "c": 11.001, "beta": 111.28}, "sites": [["La", "4i", 0.0906, 0, 0.4113], ["La", "4i", 0.2998, 0, 0.8547], ["Al", "4i", 0.4425, 0, 0.1969], ["Ge", "4i", 0.0526, 0, 0.9192], ["Ge", "4i", 0.3413, 0, 0.3594]], "relaxed_in": "r²SCAN", "starting_structure": "a calculated one from the Alexandria database"}, "values": {"filled_shells": {"La 5d": {"electrons_per_atom": 2.1, "centre_eV": -1.98, "lower_mark_eV": -6.7, "upper_mark_eV": -0.4}, "La 4f": {"electrons_per_atom": 0.1, "centre_eV": -1.51, "lower_mark_eV": -4.9, "upper_mark_eV": -0.2}, "Al 3p": {"electrons_per_atom": 2.0, "centre_eV": -3.18, "lower_mark_eV": -8.7, "upper_mark_eV": -0.7}, "Ge 4s": {"electrons_per_atom": 1.3, "centre_eV": -8.67, "lower_mark_eV": -10.5, "upper_mark_eV": -5.5}, "Ge 4p": {"electrons_per_atom": 2.9, "centre_eV": -2.51, "lower_mark_eV": -5.3, "upper_mark_eV": -1.0}}, "states_at_the_fermi_level_per_eV_per_atom": 0.31, "mean_states_per_eV_per_atom_in_ranges_from_the_fermi_level": {"−1.5 to 0 eV": 0.53, "−0.3 to 0 eV": 0.34, "0 to 0.3 eV": 0.41, "0 to 1.5 eV": 0.64}, "shares_at_the_fermi_level_percent": {"La 5d": 53, "Ge 4p": 20, "La 4f": 8, "Al 3p": 8, "Ge 4s": 3, "the rest": 8}, "states_at_the_fermi_level_per_eV_per_atom_of_its_element": {"La 5d": 0.41, "La 4f": 0.065, "Al 3p": 0.13, "Ge 4s": 0.02, "Ge 4p": 0.15}}, "ground_state": {"method": "r²SCAN", "program": "our DFT code", "energy_above_hull_meV_per_atom": 34, "magnetic_order": "none"}, "notes_on_the_results": {"notes": ["Within 1.5 eV of the Fermi level the density of states, per eV and atom and averaged over about 0.1 eV, is highest (1.10) at the upper end of that range. Within 1.5 eV of the Fermi level it is lowest (0.30) at −0.05 eV."]}, "run_times": {"this_property": ["Our DFT code, r²SCAN single point with density of states (10 atoms, 9×9×9 k-mesh, 17×17×17 k-mesh for the density of states): 1.9 min on 16 vCPUs (AMD EPYC)."]}}